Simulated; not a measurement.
{"formula": "K", "space_group": "Im-3m", "property": "a first look at the mean thermal expansion and, from orthorhombic up, each axis's", "method": {"name": "quasi-harmonic phonons in a learned potential, starting from the crystal as relaxed in r²SCAN", "program": "the learned potential PET-MAD", "settings": {"potential": "PET-MAD"}, "run_in": "PET-MAD", "in_general": "The potential, not DFT, relaxes the crystal, whose phonons are calculated with it pulled and pushed. Grüneisen's relation gives the expansion, at the volume of 0 K. A potential's phonons can change erratically with strain. Which axis expands most is often wrong. The potential gives the forces and stresses. Our own scripts relax the crystal and take its compliance and force constants by finite differences, phonopy interpolates those, and the scripts sum over the modes."}, "structure": {"cell": {"a": 5.346}, "sites": [["K", "2a", 0, 0, 0]], "relaxed_in": "r²SCAN", "starting_structure": "a measured one from the Crystallography Open Database"}, "values": {"mean_linear_thermal_expansion_at_300_K_by_a_learned_potential_in_10⁻⁶/K": null, "mean_linear_thermal_expansion_from_300_to_1000_K_by_a_learned_potential_in_10⁻⁶/K": null, "mean_Grüneisen_parameter_at_300_K_by_a_learned_potential": null, "thermal_pressure_coefficient_at_300_K_by_a_learned_potential_in_MPa/K": null, "Reuss_bulk_modulus_at_300_K_by_a_learned_potential_in_GPa": null, "heat_capacity_at_constant_pressure_at_300_K_by_a_learned_potential_in_J/(K·mol_of_atoms)": null, "thermal_expansion_along_a_at_300_K_by_a_learned_potential_in_10⁻⁶/K": null, "thermal_expansion_along_b_at_300_K_by_a_learned_potential_in_10⁻⁶/K": null, "thermal_expansion_along_c_at_300_K_by_a_learned_potential_in_10⁻⁶/K": null}, "notes_on_the_results": {"notes": ["Thermal expansion, quasi-harmonic to first order, in the learned potential PET-MAD, which learned r²SCAN. The potential itself relaxed the crystal, to 76.39 Å³ per atom, and every value here is for that structure, which DFT didn't relax. The expansion isn't settled, since some modes change so steeply with strain that the approximation fails by 300 K, as it does near a soft mode or in a very anharmonic crystal. Taken at face value it gives a mean linear coefficient of 104 × 10⁻⁶/K. The numbers that follow may be far off, and aren't counted as results. The phonons are on a dense mesh, with the crystal pulled and pushed a little. It leaves out electrons, spins, defects, melting and other changes of phase, and any anharmonicity beyond the modes' shift with strain.", "At 300 K the mean linear coefficient is 104 × 10⁻⁶/K. The mean coefficient is 101 at 100 K and 104 at 200 K. By 400 K its mean length has changed by over 1.7%, beyond which this first-order theory isn't trusted. At face value, and if the crystal stays solid, it gives an average of 105 from 300 to 1000 K, which isn't counted as a result. The modes and the stiffness are kept as at 0 K, so a real crystal's coefficient usually rises further when hot.", "At 300 K the coefficient is the mean Grüneisen parameter, 1.85, times the heat capacity, 0.54 J/(K cm³), over three times the bulk modulus, 3.2 GPa by Reuss's bound, all at the volume that zero-point motion gives at 0 K. The first two multiply to the thermal pressure coefficient, by which the pressure rises at fixed volume: 1.00 MPa/K.", "The lowest third of the modes, at 28 cm⁻¹ on average, have a Grüneisen parameter of 3.11, and add 58.5 × 10⁻⁶/K to the mean coefficient. For the middle third (55 cm⁻¹) those are 1.09 and 20.4, and for the highest (74 cm⁻¹) 1.35 and 25.3.", "Zero-point motion changes the static crystal's volume by +0.91%, and warming to 300 K by a further +8.92%. That takes the bulk modulus from the static crystal's 3.3 GPa to 2.5. The heat capacity at 300 K is 24.8 J/(K·mol of atoms) at constant volume, and 29.1 at constant pressure."]}, "run_times": {"this_calculation": ["The learned potential PET-MAD, relaxation (1 atom): 11 s on 4 vCPUs (Intel Xeon).", "The learned potential PET-MAD, relaxation, and quasi-harmonic phonons in supercells (1-atom unit cell): 17 s on 4 vCPUs (Intel Xeon).", "Together these used 1.9 vCPU-minutes."]}}